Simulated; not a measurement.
{"formula": "Rb2U2VS6", "space_group": "C2/m", "property": "magnetic ground state among collinear orders", "method": {"name": "r²SCAN+rVV10", "program": "dft", "known_error": "On compounds of Ce, Yb and the actinides in our tests, it told rightly whether a magnet has a net moment or is an antiferromagnet in 29 of 41, and gave moments to 30 of 43 that have no magnetic order. Its competing phases and elements may have used any of our builds. Put on one zero, their energies agreed within 0.13 meV per atom in nine of ten, but about one magnetic run in fifty ended in another state."}, "notes": ["The moments are spins alone, and a site's is that within a sphere whose radius is about 0.4 of its atom's shortest bond.", "A label such as S1 counts that element's sites, in the structure's order.", "The values with spin–orbit coupling rest on a further run, with no atom moved and the spins started along c. All the others leave it out. A small change in an actinide's spin doesn't show that the coupling matters little.", "The polarisation is averaged over about 0.1 eV.", "A partly filled 5f shell has several states in r²SCAN, and a calculation can end in one that is up to 0.1 eV per atom above the lowest, with another gap and another ranking of the magnetic orders.", "The moments on uranium are the spins alone, without the orbital moment, which opposes the spin and is usually as large or larger. The real moments on uranium, and their order, may be quite different, or they may vanish.", "r²SCAN+rVV10 can give a metal moments that are too large, or that the real one lacks, and can choose the wrong order."], "caution": "Some of these results are doubtful; see the notes after them.", "values": {"magnetic_order": "ferromagnetic", "kind_of_order_is_decided_in_this_method": false, "net_moment_μB_per_formula_unit": 7.0, "magnetisation_T": 0.27, "site_moments_μB": {"U": 2.01, "V": 2.26, "S1": -0.07, "S2": -0.07}, "spin_polarisation_at_fermi_level_percent": 100, "whole_band_gap_of_the_insulating_spin_eV": 3.15, "with_spin_orbit": {"sizes_of_spin_moments_μB": {"U": 1.87, "V": 2.27}, "net_spin_moment_μB_per_formula_unit": 6.77}, "without_it_on_the_same_k_points": {"sizes_of_spin_moments_μB": {"U": 2.01, "V": 2.26}, "net_spin_moment_μB_per_formula_unit": 7.0}, "list_of_orders": [{"order": "parallel spins", "energy_meV_per_magnetic_atom": 0}, {"order": "spins opposed in none of the U–U pairs at 3.84 Å, none of the U–V pairs at 3.88 Å and all at 8.09 Å", "energy_meV_per_magnetic_atom": 0.0}, {"order": "spins opposed in none of the U–U pairs at 3.84 Å, 1/3 of the U–V pairs at 3.88 Å and none at 8.09 Å", "energy_meV_per_magnetic_atom": 26}, {"order": "spins opposed in all of the U–U pairs at 3.84 Å, 1/3 of the U–V pairs at 3.88 Å and half at 8.09 Å", "energy_meV_per_magnetic_atom": 56}, {"order": "U opposed to V (spins opposed in none of the U–U pairs at 3.84 Å, all of the U–V pairs at 3.88 Å and all at 8.09 Å)", "energy_meV_per_magnetic_atom": 74}]}, "structure": {"cell": {"a": 6.75, "b": 11.578, "c": 8.1, "beta": 106.22}, "sites": [["Rb", "4g", 0, 0.1679, 0], ["U", "4h", 0, 0.3342, 0.5], ["V", "2c", 0, 0, 0.5], ["S", "4i", 0.254, 0, 0.3162], ["S", "8j", 0.2223, 0.1597, 0.6863]], "relaxed_in": "r²SCAN+rVV10", "starting_structure": "a calculated one from the Alexandria database"}, "ground_state": {"method": "r²SCAN+rVV10", "program": "dft", "energy_above_hull_meV_per_atom": 34}, "notes_on_the_results": {"notes": ["By their coarse meshes of k-points, the list's energies can be several meV off.", "The magnetic order is undecided, since the lowest states are too close to rank with confidence. One of them has opposed spins and no net moment, and the values are for another.", "This is the lowest state found from 13 collinear starts. The list's distances and energies, per U or V atom, are from rougher runs with fewer k-points, on the structure relaxed from parallel spins. With the full k-points, and relaxed only where that promised a gain, the best other state lies within 0.1 meV per U or V atom of it. The list leaves out further states, from +74 up.", "It is a half-metal, with its gap in the minority spin. r²SCAN puts the filled 5f levels of uranium too high and the empty ones too low, which can close a gap, and then makes its magnetic order and spin polarisation unreliable.", "The ground state's bands, in r²SCAN+rVV10, touch or overlap only slightly, and that functional can close a real gap."]}}